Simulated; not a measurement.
{"material": "amorphous La₂O₃", "defect": "Se in place of O", "method": "These results are calculated by density functional theory, in the hybrid HSE06 unless a key names another functional. The film is modelled by 6 periodic cells, with no surface, which were chosen from 9 for a low energy and a wide gap. First the learned potential PET-MAD-S 1.6 quenched them from the melt at about 400 K/ps, with springs to keep hot anions from pairing. r²SCAN then aged each by keeping whichever of over 100 local disturbances lowered it, and r²SCAN+rVV10 relaxed it to zero stress. Plain r²SCAN then relaxed its atoms once more. Each site is a random O atom of a cell. The film only relaxes about the defect, and isn't melted or annealed with it, so an impurity that was there during growth may be bonded otherwise. Our plane-wave PAW DFT code relaxed each charge at fixed volume and spin, first in r²SCAN (500 eV) from distorted starts and from the neighbouring charges' structures, and then in HSE06 (450 eV) from the best of those, at Γ. Spin–orbit coupling and zero-point motion are left out. Charged cells have Kumagai and Oba's correction, and vertical levels that of Gake et al., both in our own code, with the film's dielectric constants from perturbation theory in r²SCAN, at Γ in one to three of its cells.", "known_error": "In our tests, mostly on vacancies, H and main-group guests in oxides and nitrides, a site's thermodynamic level in HSE06 moved by 0.05 eV in VASP at the same structures (root mean square), by 0.2 in a cell four times as large, and by 0.2 with 60% more starts, which moved a mean of six sites by 0.1. Most hardly moved, and a few by 1 eV or more. Those starts moved HSE06's vertical levels by 0.4 eV, and formation energies in both HSE06 and r²SCAN by 0.2, apart from two sites in Si₃N₄. Where we compared them, HSE06's gaps of such cells lay from about 1.5 eV under measured ones (SiO₂ and AlN) to about 1 over (Nb₂O₅), so whether a level near an edge is in a real film's gap isn't settled.", "check_against_measurements": "In HSE06, eleven vertical levels in amorphous oxides were 0.9 eV from measured absorption, photoemission and detrapping energies (root mean square), which misses our bar of 0.6, though an absorption also has the attraction that these leave out. The error in a change was 1.2 eV, against 2.1 for predicting none. HSE06's thermodynamic levels in two silicate glasses failed against redox potentials in melts: under 80% of pairs were in order, and changes were worse than predicting none. A melt compensates each charge and these cells don't, and the errors follow the defect's charge, by about 1 eV for each unit.", "definitions": "A level is the Fermi level at which two relaxed charges are equal in energy, whatever barrier lies between them. A vertical level keeps the atoms of its first charge, and has no attraction between electron and hole. Each method's edges are its own highest filled and lowest empty levels of the same cell with nothing added. They can be tail states, and they and the film's own traps can lie on the miscoordinated atoms that a fast quench leaves. U is the level at which a charge gains an electron less that at which it loses one. It is given only at sites where every carrier is on or beside the defect, so its mean needn't be the difference of the mean levels. A carrier counts as spread if under about half of it lies in a sphere of 15 atoms' volume. So small a cell can't hold a shallow, hydrogen-like state. A state with no unpaired electron is spin-restricted. Each method has its own state of each charge, which is the lowest that it found, except that one with a spread carrier has to be 0.7 eV lower to count, and one with a carrier trapped elsewhere 0.5 eV. Charges that weren't tried can be lower, as the film itself can trap further carriers. A bond is any contact within 0.45 Å of the covalent radii's sum that no third atom bridges at over 80°. Formation energies have the Fermi level at the method's own valence edge, and exchange atoms with trigonal Se and O₂ molecules. They leave out what the glass itself gained, where undoing the defect shows a gain. An atom's spin or share is that in its Voronoi cell.", "charges_tried": ["+2", "+1", "0", "−1"], "site": "1 of 6", "caution": "Some of these results are doubtful; see the notes after them.", "place_angstrom": [6.32, 7.57, 7.95], "bonds_of_the_O_that_was_there_in_r2scan": "La at 2.34, La at 2.41, La at 2.54, La at 2.63 Å", "the_host_cells_atoms_by_number_of_bonds_in_r2scan": {"La": {"5": 2, "6": 22, "7": 17, "8": 1}, "O": {"3": 2, "4": 44, "5": 15, "6": 2}}, "structure_before_relaxing_made_from_the_r2scan_host": {"lattice_angstrom": [[12.027, 0.23, 0.23], [0.225, 12.414, -0.317], [0.245, -0.328, 12.133]], "positions_angstrom": {"La1": [8.21, 11.82, 6.51], "La2": [6.06, 0.1, 10.28], "La3": [2.31, 11.12, 9.7], "La4": [4.23, 10.18, 3.52], "La5": [5.82, 3.58, 11.82], "La6": [10.24, 11.91, 10.28], "La7": [8.06, 4.83, 2.61], "La8": [2.68, 5.59, 10.48], "La9": [1.64, 2.22, 10.28], "La10": [10.46, 7.85, 5.32], "La11": [8.44, 8.94, 8.68], "La12": [3.69, 0.41, 1.14], "La13": [8.68, 6.9, 11.78], "La14": [6.08, 7.59, 5.55], "La15": [1.89, 1.33, 4.78], "La16": [4.69, 2.47, 7.89], "La17": [1.86, 6.72, 3.96], "La18": [10.92, 2.04, 8.06], "La19": [7.89, 3.05, 5.91], "La20": [10.48, 9.98, 0.78], "La21": [12.02, 8.44, 9.94], "La22": [5.65, 0.74, 4.33], "La23": [10.21, 0.74, 4.25], "La24": [6.44, 10.21, 0.36], "La25": [6.69, 5.4, 8.74], "La26": [4.8, 11.11, 6.89], "La27": [12.77, 10.44, 3.64], "La28": [10.15, 3.08, 11.61], "La29": [5.02, 7.0, 1.94], "La30": [11.16, 4.2, 4.68], "La31": [8.05, 9.98, 3.64], "La32": [2.45, 8.18, 7.1], "La33": [12.13, 0.87, 1.32], "La34": [2.09, 3.74, 1.67], "La35": [11.43, 6.48, 1.63], "La36": [10.75, 5.68, 8.29], "La37": [7.64, 1.15, 1.41], "La38": [1.79, 4.49, 6.97], "La39": [4.96, 8.41, 9.93], "La40": [-0.36, 10.62, 6.63], "La41": [4.68, 4.27, 4.52], "La42": [2.13, 8.89, 0.52], "O43": [6.67, 15.31, 3.55], "O44": [10.18, 0.83, 12.66], "O45": [6.18, 3.08, 9.66], "O46": [8.02, 11.68, 11.45], "O47": [12.71, 5.19, 3.24], "O48": [3.74, 9.72, 8.36], "O49": [10.08, 10.51, 5.04], "O50": [8.19, 8.41, 5.53], "O51": [3.61, -0.27, 5.23], "O52": [4.93, 5.98, 10.16], "O53": [11.24, 11.61, 2.31], "O54": [4.13, 9.05, 5.65], "O55": [0.99, 9.72, 8.24], "O56": [7.79, 3.27, 0.75], "O57": [0.81, 8.76, 5.38], "O58": [8.37, 9.17, 1.33], "O59": [9.26, 3.05, 3.93], "O60": [9.66, 4.15, 6.99], "O61": [2.84, 3.67, 8.86], "O62": [6.36, 1.2, 6.61], "O63": [0.34, 0.31, 9.21], "O64": [3.15, 6.08, 5.79], "O65": [12.26, -0.14, 5.5], "O66": [0.18, 1.83, 3.12], "O67": [6.65, 5.93, 0.74], "O68": [6.82, 10.91, 8.23], "O69": [5.76, 1.3, 12.34], "O70": [12.46, 2.97, 6.36], "O71": [11.65, 3.73, 9.54], "O72": [9.92, 6.11, 3.69], "O73": [10.47, 8.05, 7.76], "O74": [12.19, 3.25, 0.33], "O75": [6.25, 5.93, 3.83], "O76": [5.4, -0.7, 2.39], "O77": [9.75, 11.13, 8.1], "O78": [3.37, 2.08, 2.91], "O79": [2.57, 8.07, 10.4], "O80": [2.37, 11.26, 1.96], "O81": [3.37, 2.91, 5.96], "O82": [1.17, 6.3, 8.57], "O83": [11.95, 6.03, 6.03], "O84": [6.0, 8.74, 3.21], "O85": [3.52, 5.35, 2.78], "O86": [7.18, 8.46, 10.69], "O87": [1.92, 6.2, 12.65], "O88": [3.96, 0.41, 8.9], "O89": [8.23, 12.45, 3.33], "O90": [9.57, 5.42, 0.74], "O91": [2.79, 8.46, 2.81], "O92": [9.47, 1.61, 9.86], "O93": [2.41, 12.83, 11.41], "O94": [6.44, 10.93, 5.06], "O95": [6.06, 4.38, 6.74], "O96": [8.83, 6.16, 9.56], "O97": [11.71, 8.67, 2.54], "O98": [3.4, 3.55, 11.76], "O99": [4.47, 8.76, 0.38], "O100": [9.95, 9.49, 10.46], "O101": [0.57, 10.22, 11.31], "O102": [11.13, 7.52, 11.95], "O103": [4.73, -1.43, 11.38], "O104": [9.4, 1.2, 6.42], "Se105": [6.32, 7.57, 7.95]}}, "gap_in_hse06_ev": 4.92, "gap_in_r2scan_ev": 3.86, "levels": [{"charges": "+2/+1", "above_valence_edge_in_hse06_ev": 2.66, "below_conduction_edge_in_hse06_ev": 2.26, "above_valence_edge_in_r2scan_ev": 1.78}, {"charges": "+1/0", "above_valence_edge_in_hse06_ev": 1.37, "below_conduction_edge_in_hse06_ev": 3.55, "above_valence_edge_in_r2scan_ev": 0.79}, {"charges": "0/−1", "above_valence_edge_in_hse06_ev": 4.2, "below_conduction_edge_in_hse06_ev": 0.73, "above_valence_edge_in_r2scan_ev": 3.3, "notes_on_hse06": ["Here a carrier lies mainly on the film's atoms beyond the defect's first neighbours at charge −1, in a trap that the film has anyway or that the defect made."]}, {"charges": "+2/0", "above_valence_edge_in_hse06_ev": 2.02, "below_conduction_edge_in_hse06_ev": 2.91, "above_valence_edge_in_r2scan_ev": 1.28}], "vertical_levels": [{"from_charge": "+1", "to_charge": "+2", "above_valence_edge_in_hse06_ev": 0.08, "below_conduction_edge_in_hse06_ev": 4.85}, {"from_charge": "+1", "to_charge": "0", "above_valence_edge_in_hse06_ev": 2.96, "below_conduction_edge_in_hse06_ev": 1.96}, {"from_charge": "0", "to_charge": "+1", "above_valence_edge_in_hse06_ev": 0.28, "below_conduction_edge_in_hse06_ev": 4.64}], "u_by_charge_in_hse06_ev": {"+1": -1.29}, "states_in_hse06": [{"charge": "+2", "unpaired_electrons": 0, "carriers": "on or beside the defect", "lowest_of_the_charges_tried_at_fermi_levels": "below 2.02 eV", "correction_included_in_hse06_ev": 0.47, "bonds_of_the_added_Se": "O at 1.88, La at 3.13, La at 3.31 Å", "new_bonds_between_anions": ["O95–Se105 at 1.88 Å"], "other_minima": [{"uncorrected_energy_over_this_in_hse06_ev": 0.14, "unpaired_electrons": 0}], "unpaired_electrons_tried_in_either_method": [0, 2], "starts": {"HSE06": 2, "r²SCAN": 22}, "largest_force_ev_per_angstrom": 0.024, "relaxed_positions_of_atoms_that_moved_over_0.15_angstrom": {"La1": [8.29, 12.02, 6.47], "La3": [2.74, 10.81, 9.96], "La4": [4.25, 10.2, 3.69], "La5": [5.63, 3.59, 11.83], "La6": [10.2, 12.21, 10.13], "La8": [2.54, 5.28, 10.43], "La9": [1.57, 1.95, 10.26], "La10": [10.3, 7.82, 5.61], "La11": [8.62, 9.27, 8.7], "La12": [3.66, 0.48, 1.28], "La13": [8.64, 6.75, 11.74], "La14": [6.16, 7.36, 5.53], "La15": [1.93, 1.21, 4.67], "La16": [4.49, 2.17, 7.86], "La17": [1.84, 6.87, 4.04], "La18": [11.03, 2.05, 7.88], "La19": [7.87, 3.21, 5.62], "La20": [10.48, 10.07, 0.63], "La25": [7.87, 3.65, 8.97], "La26": [4.94, 10.88, 7.01], "La28": [10.23, 3.27, 11.61], "La32": [2.72, 7.97, 7.35], "La34": [1.95, 3.88, 1.63], "La35": [11.32, 6.65, 1.71], "La36": [10.88, 5.62, 8.43], "La39": [5.11, 7.76, 10.16], "La40": [-0.14, 10.55, 6.7], "La41": [4.54, 4.2, 4.31], "La42": [2.1, 8.55, 0.49], "O45": [6.01, 2.46, 9.78], "O47": [12.63, 5.39, 3.27], "O48": [4.22, 9.3, 8.57], "O49": [9.94, 10.27, 5.04], "O50": [8.07, 8.22, 6.37], "O51": [3.74, -0.25, 5.47], "O52": [4.81, 5.52, 10.53], "O54": [4.22, 8.91, 5.77], "O55": [1.36, 9.65, 8.24], "O56": [7.8, 3.32, 0.61], "O58": [8.37, 9.33, 1.34], "O60": [9.46, 4.09, 7.27], "O61": [2.72, 3.33, 8.79], "O62": [6.48, 1.54, 6.56], "O63": [0.06, 0.32, 9.2], "O64": [3.07, 6.0, 5.7], "O68": [6.99, 11.15, 8.23], "O69": [5.74, 1.3, 12.52], "O71": [11.79, 3.66, 9.45], "O72": [9.84, 6.29, 3.84], "O73": [10.52, 8.0, 8.12], "O77": [9.89, 11.28, 7.95], "O78": [3.3, 2.28, 2.93], "O79": [2.71, 7.72, 10.35], "O80": [2.39, 11.71, 2.56], "O83": [11.77, 5.93, 6.2], "O84": [6.07, 8.69, 3.45], "O85": [3.48, 5.46, 2.68], "O86": [7.37, 8.41, 10.52], "O87": [1.69, 5.95, 12.54], "O88": [3.87, 0.13, 8.94], "O92": [9.24, 1.95, 9.63], "O93": [2.36, 12.64, 11.49], "O94": [6.54, 11.04, 5.16], "O95": [6.13, 4.98, 6.32], "O96": [9.09, 5.13, 10.12], "O97": [11.96, 8.83, 2.12], "O98": [3.31, 3.32, 11.78], "O99": [4.62, 8.64, 0.3], "O100": [10.29, 9.9, 10.39], "O101": [0.99, 9.81, 11.44], "O102": [10.91, 7.51, 11.8], "O103": [4.6, -1.36, 11.57], "O104": [9.38, 1.43, 6.27], "Se105": [5.42, 5.34, 8.02]}}, {"charge": "+1", "unpaired_electrons": 1, "carriers": "on or beside the defect", "correction_included_in_hse06_ev": 0.2, "bonds_of_the_added_Se": "La at 3.02, La at 3.05, La at 3.11, La at 3.55 Å", "atoms_with_most_spin": [{"atom": "Se105", "spin": 0.58}, {"atom": "O95", "spin": 0.31, "from_the_added_atom_angstrom": 2.6, "bonds": "La at 2.36, La at 2.42, La at 2.45 Å"}], "unpaired_electrons_tried_in_either_method": [1], "starts": {"HSE06": 2, "r²SCAN": 20}, "largest_force_ev_per_angstrom": 0.036, "relaxed_positions_of_atoms_that_moved_over_0.15_angstrom": {"La3": [2.71, 10.87, 9.88], "La5": [5.61, 3.59, 11.88], "La6": [10.27, 12.26, 10.12], "La8": [2.53, 5.36, 10.53], "La9": [1.66, 2.03, 10.2], "La10": [10.37, 7.88, 5.57], "La11": [8.59, 9.32, 8.91], "La13": [8.64, 6.74, 11.79], "La14": [6.12, 7.63, 5.32], "La18": [11.03, 2.08, 7.87], "La19": [7.87, 3.01, 5.74], "La20": [10.46, 10.09, 0.63], "La25": [7.87, 3.74, 9.02], "La26": [4.89, 10.97, 6.93], "La28": [10.19, 3.26, 11.72], "La32": [2.61, 8.08, 7.21], "La34": [1.89, 3.82, 1.67], "La35": [11.31, 6.68, 1.74], "La36": [10.84, 5.66, 8.44], "La39": [5.05, 7.82, 10.16], "La40": [-0.18, 10.65, 6.69], "La41": [4.52, 4.17, 4.35], "La42": [2.06, 8.68, 0.51], "O45": [6.05, 2.52, 9.85], "O47": [12.64, 5.38, 3.29], "O48": [4.11, 9.36, 8.49], "O49": [10.22, 10.42, 5.01], "O52": [4.73, 5.66, 10.9], "O55": [1.27, 9.71, 8.25], "O60": [9.54, 3.99, 7.3], "O61": [2.92, 3.54, 8.84], "O63": [0.11, 0.34, 9.18], "O66": [0.22, 1.95, 3.0], "O68": [6.96, 11.02, 8.19], "O70": [12.46, 2.97, 6.19], "O71": [12.04, 3.72, 9.21], "O72": [9.9, 6.28, 3.84], "O73": [10.38, 8.03, 8.06], "O77": [9.86, 11.27, 8.0], "O78": [3.35, 2.3, 2.94], "O79": [2.65, 7.81, 10.4], "O80": [2.34, 11.62, 2.38], "O83": [11.76, 5.95, 6.23], "O87": [1.7, 6.02, 12.62], "O88": [3.9, 0.2, 8.91], "O90": [9.58, 5.44, 0.98], "O92": [9.33, 2.01, 9.71], "O93": [2.38, 12.67, 11.41], "O95": [6.29, 4.03, 7.16], "O96": [9.26, 5.1, 10.25], "O97": [11.9, 8.87, 2.18], "O98": [3.28, 3.28, 11.82], "O100": [10.25, 9.91, 10.42], "O101": [0.92, 9.91, 11.43], "O102": [10.91, 7.53, 11.82], "O103": [4.6, -1.35, 11.52], "Se105": [6.79, 6.41, 8.0]}}, {"charge": "0", "unpaired_electrons": 0, "lowest_of_the_charges_tried_at_fermi_levels": "above 2.02 eV and below 4.20 eV", "bonds_of_the_added_Se": "La at 2.98, La at 3.01, La at 3.04, La at 3.12, La at 3.58 Å", "unpaired_electrons_tried_in_either_method": [0], "starts": {"HSE06": 3, "r²SCAN": 14}, "largest_force_ev_per_angstrom": 0.016, "relaxed_positions_of_atoms_that_moved_over_0.15_angstrom": {"La1": [8.31, 11.79, 6.37], "La3": [2.81, 10.86, 9.91], "La5": [5.67, 3.58, 11.86], "La6": [10.19, 12.34, 10.14], "La8": [2.64, 5.33, 10.45], "La9": [1.59, 2.05, 10.22], "La10": [10.4, 7.84, 5.51], "La11": [8.67, 9.39, 8.97], "La12": [3.66, 0.52, 1.24], "La14": [6.19, 7.61, 5.35], "La16": [4.63, 2.29, 7.78], "La18": [10.89, 2.13, 7.92], "La19": [7.83, 2.94, 5.72], "La20": [10.53, 10.06, 0.61], "La21": [12.23, 8.49, 9.94], "La25": [7.64, 3.98, 8.91], "La26": [4.95, 10.93, 6.96], "La28": [10.12, 3.31, 11.63], "La32": [2.66, 8.05, 7.25], "La34": [1.97, 3.85, 1.66], "La35": [11.37, 6.62, 1.67], "La38": [1.68, 4.35, 7.02], "La39": [5.21, 7.77, 10.06], "La40": [-0.19, 10.56, 6.67], "La41": [4.55, 4.15, 4.43], "La42": [2.16, 8.6, 0.45], "O45": [6.02, 2.51, 9.8], "O47": [12.68, 5.38, 3.28], "O48": [4.2, 9.32, 8.5], "O50": [8.23, 8.41, 5.14], "O51": [3.7, -0.27, 5.41], "O52": [4.92, 5.54, 10.54], "O55": [1.36, 9.75, 8.23], "O60": [9.42, 4.0, 7.31], "O61": [2.85, 3.47, 8.81], "O62": [6.43, 1.07, 6.53], "O63": [0.03, 0.49, 9.31], "O66": [0.21, 1.94, 3.02], "O68": [7.02, 11.02, 8.22], "O70": [12.38, 2.91, 6.2], "O71": [11.93, 3.81, 9.2], "O73": [10.58, 8.24, 8.01], "O77": [9.9, 11.36, 8.0], "O78": [3.33, 2.27, 2.94], "O79": [2.78, 7.73, 10.32], "O80": [2.41, 11.62, 2.44], "O83": [11.68, 5.89, 6.24], "O86": [7.36, 8.54, 10.76], "O87": [1.79, 5.98, 12.56], "O88": [3.93, 0.11, 8.94], "O90": [9.57, 5.46, 0.95], "O92": [9.2, 2.08, 9.72], "O95": [6.16, 3.85, 7.01], "O96": [9.19, 5.12, 10.25], "O97": [11.94, 8.8, 2.16], "O98": [3.35, 3.36, 11.82], "O99": [4.6, 8.61, 0.26], "O100": [10.38, 10.0, 10.45], "O101": [1.05, 9.82, 11.44], "O102": [10.95, 7.51, 11.75], "O103": [4.62, -1.35, 11.56], "Se105": [7.36, 6.87, 7.99]}}, {"charge": "−1", "unpaired_electrons": 1, "carriers": "some trapped elsewhere in the film", "lowest_of_the_charges_tried_at_fermi_levels": "above 4.20 eV", "correction_included_in_hse06_ev": -0.06, "bonds_of_the_added_Se": "La at 2.97, La at 2.99, La at 3.01, La at 3.06, La at 3.51, La at 3.56 Å", "atoms_with_most_spin": [{"atom": "La31", "spin": 0.29, "from_the_added_atom_angstrom": 6.3, "bonds": "O at 2.38, O at 2.42, O at 2.45, O at 2.46, O at 2.60, O at 3.17 Å"}, {"atom": "La24", "spin": 0.15, "from_the_added_atom_angstrom": 5.8, "bonds": "O at 2.40, O at 2.40, O at 2.43, O at 2.49, O at 2.62, O at 2.65, O at 2.81 Å"}, {"atom": "La37", "spin": 0.14, "from_the_added_atom_angstrom": 8.7, "bonds": "O at 2.25, O at 2.37, O at 2.45, O at 2.48, O at 2.53, O at 2.98 Å"}], "other_minima": [{"uncorrected_energy_over_this_in_hse06_ev": 0.08, "unpaired_electrons": 1}, {"uncorrected_energy_over_this_in_hse06_ev": 0.16, "unpaired_electrons": 1}], "unpaired_electrons_tried_in_either_method": [1], "starts": {"HSE06": 4, "r²SCAN": 16}, "largest_force_ev_per_angstrom": 0.016, "relaxed_positions_of_atoms_that_moved_over_0.15_angstrom": {"La1": [8.21, 11.58, 6.41], "La3": [2.25, 11.26, 9.53], "La4": [4.17, 10.3, 3.44], "La5": [5.82, 3.5, 12.05], "La6": [10.39, 12.06, 10.26], "La7": [7.91, 4.87, 2.94], "La8": [3.19, 5.73, 10.39], "La9": [1.65, 2.55, 10.53], "La10": [10.29, 7.82, 5.82], "La11": [8.56, 9.2, 8.91], "La13": [8.46, 6.63, 12.02], "La14": [6.35, 8.21, 5.33], "La16": [4.52, 2.34, 7.89], "La17": [1.74, 6.82, 3.93], "La19": [7.83, 2.81, 6.01], "La20": [10.43, 9.82, 0.61], "La21": [12.19, 8.37, 9.91], "La22": [5.52, 0.98, 4.25], "La25": [6.96, 4.68, 8.99], "La27": [12.51, 10.32, 3.62], "La28": [9.98, 3.19, 11.85], "La29": [4.92, 7.05, 2.06], "La30": [11.04, 4.41, 4.74], "La31": [8.2, 10.34, 3.32], "La32": [2.62, 8.16, 7.11], "La33": [12.18, 0.54, 1.37], "La34": [2.12, 3.74, 1.88], "La35": [11.68, 6.33, 1.15], "La36": [10.56, 5.51, 8.69], "La37": [7.71, 0.96, 1.36], "La38": [1.58, 4.46, 7.15], "La39": [4.98, 8.84, 10.02], "La40": [-0.29, 10.77, 6.68], "La41": [4.69, 4.73, 5.08], "O43": [6.52, 15.62, 3.82], "O45": [6.13, 2.63, 9.79], "O46": [8.07, 11.67, 11.25], "O47": [12.54, 5.36, 3.21], "O48": [3.74, 9.9, 8.32], "O50": [8.26, 8.78, 6.48], "O52": [5.47, 5.37, 10.67], "O53": [10.98, 11.5, 2.31], "O54": [4.11, 9.19, 5.54], "O56": [7.79, 3.18, 0.96], "O57": [0.61, 8.65, 5.29], "O58": [8.43, 8.92, 1.33], "O59": [9.27, 3.08, 4.13], "O60": [9.19, 4.02, 7.53], "O61": [2.94, 3.75, 8.99], "O62": [6.23, 0.96, 6.58], "O63": [0.15, 0.03, 8.84], "O64": [2.73, 6.07, 5.81], "O67": [6.58, 5.78, 1.16], "O69": [5.82, 1.17, 12.41], "O70": [12.27, 2.94, 6.23], "O71": [12.01, 3.75, 9.23], "O72": [9.48, 6.19, 4.41], "O73": [10.36, 7.8, 8.27], "O74": [12.15, 3.96, 0.31], "O75": [6.14, 6.27, 4.06], "O78": [3.34, 1.92, 2.84], "O79": [2.77, 8.2, 10.35], "O80": [2.21, 11.22, 1.92], "O82": [1.37, 6.37, 8.65], "O83": [11.58, 5.86, 6.46], "O84": [6.03, 8.95, 2.94], "O85": [3.45, 5.35, 3.0], "O87": [2.12, 6.26, 12.38], "O88": [3.8, 0.34, 8.86], "O89": [8.15, 12.71, 3.47], "O90": [9.51, 5.45, 1.22], "O92": [9.63, 1.79, 9.99], "O93": [2.26, 12.94, 11.37], "O94": [6.49, 10.71, 4.99], "O95": [6.04, 3.9, 7.0], "O96": [8.89, 5.05, 10.35], "O97": [12.01, 8.64, 2.02], "O98": [3.4, 3.44, 11.97], "O100": [10.23, 9.72, 10.47], "O101": [0.72, 10.29, 11.39], "O102": [10.9, 7.25, 11.62], "O104": [9.44, 1.04, 6.44], "Se105": [5.32, 6.88, 7.78]}}], "notes_on_the_results": {"caution": ["This cell began to crystallise in the search, at one charge or more, by the strength of its Bragg reflections. So its levels and bonds needn't be an amorphous film's, and its searched states are given no formation energy."]}}